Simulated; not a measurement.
{"formula": "FrTl3Cl8", "space_group": "P-3m1", "property": "electric field gradients and quadrupole couplings", "method": {"name": "r²SCAN+rVV10", "program": "dft", "known_error": "In our tests on 74 crystals, 83 quadrupole couplings of various elements lay typically 10% from the measured ones, and within 25% four times in five, though small ones can be far off."}, "notes": ["The gradients are for atoms at rest. Vzz is the tensor's principal value of largest size. A coupling is the size of eQVzz/h, for the isotope's tabulated quadrupole moment Q (Stone, IAEA, INDC(NDS)-0833, 2021). A site's number counts its element's sites in the structure's order.", "Spin–orbit coupling is left out, which can move the gradients at and beside Tl. In our tests it moved some heavy elements' by next to nothing, and Bi's in Bi₂Se₃ by over half.", "The remaining notes are on the crystal's structure and ground state.", "Nearly all the compounds of Fr from which the hull is built are copies of like elements' compounds, so a missing competing phase is likelier than usual.", "The gap of a halide in r²SCAN+rVV10 is typically 25 to 35% too narrow, by our tests."], "values": {"sites": {"Fr": {"Vzz_1e21_V_per_m2": -21.0, "asymmetry": 0.0}, "Tl1": {"Vzz_1e21_V_per_m2": -7.09, "asymmetry": 0.0}, "Tl2": {"Vzz_1e21_V_per_m2": -5.88, "asymmetry": 0.0}, "Cl1": {"Vzz_1e21_V_per_m2": 21.9, "asymmetry": 0.0, "Vzz_axis": "along c (towards a neighbouring Tl)", "isotope": "35Cl", "quadrupole_coupling_size_MHz": 43.3, "highest_NQR_line_MHz": 21.6}, "Cl2": {"Vzz_1e21_V_per_m2": 20.5, "asymmetry": 0.13, "Vzz_axis": "towards a neighbouring Tl", "isotope": "35Cl", "quadrupole_coupling_size_MHz": 40.5, "highest_NQR_line_MHz": 20.3}}}, "structure": {"cell": {"a": 7.572, "c": 10.441}, "sites": [["Fr", "1a", 0, 0, 0], ["Tl", "1b", 0, 0, 0.5], ["Tl", "2d", "1/3", "2/3", 0.1925], ["Cl", "2d", "1/3", "2/3", 0.9597], ["Cl", "6i", 0.1592, 0.8408, 0.2776]], "relaxed_in": "r²SCAN+rVV10", "starting_structure": "a guess, made by putting other elements into another crystal's structure, with its cell estimated from like compounds, by learned potentials and a fit to DFT's volumes"}, "ground_state": {"method": "r²SCAN+rVV10", "program": "dft", "energy_above_hull_meV_per_atom": 108, "magnetic_order": "none"}, "notes_on_the_results": {"notes": ["By Löwdin's projections, Cl1's p orbital along the axis of Vzz holds 1.57 electrons, and the two across it 1.93 each on average; Cl2's p orbital along the axis of Vzz holds 1.58 electrons, and the two across it 1.93 each on average. These counts move charge from anions to cations, so they compare only between sites with like neighbours, and to about 0.03 electron. In our tests such counts followed large changes of a gradient, but not always those of about 10%.", "We haven't compared a gradient at Fr, Tl1 and Tl2 with measurement, so the known error doesn't cover it."]}, "run_times": {"this_property": ["r²SCAN+rVV10 single point with electric field gradients (12 atoms, 100 k-points): 54 s on 4 vCPUs (Intel Xeon).", "r²SCAN+rVV10 single point (12 atoms, 100 k-points): 54 s on 4 vCPUs (Intel Xeon).", "Together these used 7.2 vCPU-minutes."]}}